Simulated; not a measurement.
{"material": "amorphous Al₀.₆P₀.₄O₁.₉ on InGaP₂", "family": "amorphous insulators on silicon, germanium and other cubic channels", "design": {"channel": "InGaP2", "host": "Al", "guest": "P", "share": 0.4, "nitrogen": 0}, "what": "one periodic stack of amorphous Al₀.₆P₀.₄O₁.₉ and InGaP₂(001), with two interfaces", "formula": "Al30Ga24In24O107P60", "method": "A stack is periodic, with two abrupt interfaces on InGaP₂(001), and has no native oxide, interlayer, hydrogen or fixed charge. Both of the channel's faces end in Ga and In. The insulator has just enough extra anions to take the electrons of the faces' cut bonds. The channel is an unstrained, ordered cell of eight atoms, and not a random alloy. The insulator was melted and quenched between the faces by the learned potential PET-MAD, with every mass set to 25 u, under restraints that keep the channel whole, its back bonds free of anions, the anions apart and the film unpolarised. Then r²SCAN relaxed it for up to about eight steps at one k-point, with the channel's inner planes held, and lined up the two sides by the potentials at their atoms. The insulator's edges are medians over 5 cells of the glass alone, which PET-MAD quenched and r²SCAN relaxed. They are from PBE0 with 1/ε∞ of exact exchange, in one snapshot of PET-MAD's zero-point and 300 K vibrations. The channel's edges are HSE06's at r²SCAN's lattice, with the valence edge raised as spin–orbit coupling raises r²SCAN's. The code is our DFT code, but for the channel's lattice and spin–orbit shift and the glass's ε∞, which are VASP's.", "check_against_measurements": {"summary": "This method failed its check, against internal photoemission from one group on 12 channels and photoemission from seven groups on silicon. Between channels, a change in the insulator's conduction edge over the channel's valence edge was 0.68 eV off (root mean square), where 0.5 was allowed and predicting no change gives 0.70. A change of insulator was 0.69 eV off for electrons, against 0.64, and 0.87 for holes, against 0.92. Without silica, both were about twice as far off as predicting no change. Against internal photoemission, the conduction edges of insulators other than silica lay 0.5 eV too low on silicon, on average, and 0.5 eV too high on germanium. Barriers for holes were 0.7 eV too high on average, and Al₂O₃'s and HfO₂'s on silicon 0.9 to 2.3 eV too high. Nine of the alloy channels weren't compared, SiGe among them. The channel's gap, which the barrier for electrons subtracts, is unchecked, as are the density, the permittivity and the bonds.", "properties": {}}, "caveats": ["The potential feels no long-range field, and it sets where the ions near the interface end up, and so the interface's dipole. Melting eight pairs again in r²SCAN moved their mean barriers by up to 0.7 eV, and the standard errors leave that out.", "A stack has a gap if r²SCAN gives it over 0.3 eV at its one k-point. The others are averaged in, and the mean is unsound if they are the majority.", "By our own rule, a cell is partly crystallised if its cations' strongest Bragg peak is over half a perfect crystal's. Glassy ones have 0.15 to 0.4 of it, and some lie between.", "The hybrid's gaps of these glasses can miss those of real films by about 2 eV either way. Silica's is 9.9 eV against a measured 8.9 (Afanas'ev and Stesmans, 2000)."], "this_stack": {"electron_barrier_ev": 3.669, "hole_barrier_ev": 3.195, "r2scan_gap_at_one_k_point_ev": 1.61}, "mean_of_all_stacks": {"electron_barrier_ev": 3.398, "hole_barrier_ev": 3.482, "percent_with_a_gap": 90.0}, "partly_crystallised": false, "strongest_bragg_peak_of_the_cations": 0.203, "mean_atom_of_the_channel_faces": {"bonds_to_insulator_anions": 2.188, "bonds_to_insulator_cations": 0.25, "bonds_along_the_face": 0.0, "share_with_under_four_bonds": 0.0}, "largest_force_left_ev_angstrom": 0.067, "quench_ps": 13.8, "structure_from_learned_potential": {"lattice_angstrom": [[11.355, 0.0, 0.0], [0.0, 11.355, 0.0], [0.0, 0.0, 33.896]], "sites_fractional": [["Ga", 0.0201, 0.0166, 0.4143], ["In", 0.2798, 0.287, 0.4055], ["Ga", 0.9872, 0.5411, 0.4212], ["In", 0.2453, 0.7502, 0.4227], ["Ga", 0.4943, 0.9807, 0.4279], ["In", 0.7246, 0.2386, 0.4275], ["Ga", 0.5106, 0.5003, 0.4105], ["In", 0.7304, 0.7313, 0.4173], ["P", 0.1048, 0.3953, 0.3799], ["P", 0.3947, 0.121, 0.3791], ["P", 0.1219, 0.8762, 0.3753], ["P", 0.383, 0.6306, 0.3775], ["P", 0.6215, 0.3647, 0.3746], ["P", 0.8805, 0.1321, 0.3796], ["P", 0.6071, 0.873, 0.3793], ["P", 0.8822, 0.6394, 0.3722], ["Ga", 0.9977, 0.2528, 0.337], ["In", 0.2557, 0.0053, 0.335], ["Ga", 0.0036, 0.7575, 0.3333], ["In", 0.2494, 0.5048, 0.3349], ["Ga", 0.5028, 0.246, 0.3344], ["In", 0.7503, 0.9997, 0.3377], ["Ga", 0.4987, 0.7514, 0.3352], ["In", 0.7517, 0.4992, 0.3345], ["P", 0.1144, 0.125, 0.2931], ["P", 0.3856, 0.375, 0.2931], ["P", 0.1144, 0.625, 0.2931], ["P", 0.3856, 0.875, 0.2931], ["P", 0.6144, 0.125, 0.2931], ["P", 0.8856, 0.375, 0.2931], ["P", 0.6144, 0.625, 0.2931], ["P", 0.8856, 0.875, 0.2931], ["Ga", 0.0, 0.0, 0.2512], ["In", 0.25, 0.25, 0.2512], ["Ga", 0.0, 0.5, 0.2512], ["In", 0.25, 0.75, 0.2512], ["Ga", 0.5, 0.0, 0.2512], ["In", 0.75, 0.25, 0.2512], ["Ga", 0.5, 0.5, 0.2512], ["In", 0.75, 0.75, 0.2512], ["P", 0.1144, 0.375, 0.2094], ["P", 0.3856, 0.125, 0.2094], ["P", 0.1144, 0.875, 0.2094], ["P", 0.3856, 0.625, 0.2094], ["P", 0.6144, 0.375, 0.2094], ["P", 0.8856, 0.125, 0.2094], ["P", 0.6144, 0.875, 0.2094], ["P", 0.8856, 0.625, 0.2094], ["Ga", 0.0, 0.25, 0.1675], ["In", 0.25, 0.0, 0.1675], ["Ga", 0.0, 0.75, 0.1675], ["In", 0.25, 0.5, 0.1675], ["Ga", 0.5, 0.25, 0.1675], ["In", 0.75, 0.0, 0.1675], ["Ga", 0.5, 0.75, 0.1675], ["In", 0.75, 0.5, 0.1675], ["P", 0.1144, 0.125, 0.1256], ["P", 0.3856, 0.375, 0.1256], ["P", 0.1144, 0.625, 0.1256], ["P", 0.3856, 0.875, 0.1256], ["P", 0.6144, 0.125, 0.1256], ["P", 0.8856, 0.375, 0.1256], ["P", 0.6144, 0.625, 0.1256], ["P", 0.8856, 0.875, 0.1256], ["Ga", 0.0075, 0.991, 0.0833], ["In", 0.2552, 0.2428, 0.0815], ["Ga", 0.0003, 0.4961, 0.0841], ["In", 0.2402, 0.7587, 0.0845], ["Ga", 0.4987, 0.0123, 0.0825], ["In", 0.7536, 0.2477, 0.0832], ["Ga", 0.5046, 0.496, 0.0875], ["In", 0.7544, 0.7507, 0.0846], ["P", 0.1177, 0.3732, 0.0421], ["P", 0.3906, 0.1294, 0.0321], ["P", 0.115, 0.8654, 0.0334], ["P", 0.388, 0.6269, 0.0526], ["P", 0.6218, 0.3869, 0.0434], ["P", 0.8923, 0.1145, 0.0452], ["P", 0.6305, 0.8966, 0.0458], ["P", 0.8796, 0.6164, 0.042], ["Ga", 0.0057, 0.2348, 0.0037], ["In", 0.2723, 0.9707, 0.9901], ["Ga", 0.0282, 0.686, 0.9989], ["In", 0.2715, 0.4967, 0.009], ["Ga", 0.5013, 0.2917, 0.997], ["In", 0.777, 0.9916, 0.9967], ["Ga", 0.4999, 0.764, 0.0199], ["In", 0.7033, 0.5497, 0.9978], ["O", 0.488, 0.6236, 0.9172], ["P", 0.4746, 0.34, 0.5632], ["O", 0.689, 0.5676, 0.5147], ["O", 0.3535, 0.9045, 0.5369], ["P", 0.0238, 0.9464, 0.703], ["Al", 0.1381, 0.5554, 0.666], ["O", 0.9681, 0.8253, 0.5241], ["O", 0.6401, 0.8577, 0.6954], ["O", 0.121, 0.664, 0.8955], ["O", 0.8348, 0.8112, 0.7484], ["O", 0.3412, 0.2384, 0.8391], ["P", 0.4235, 0.1175, 0.8455], ["O", 0.2938, 0.0171, 0.5967], ["O", 0.5264, 0.9432, 0.4823], ["O", 0.4736, 0.083, 0.806], ["Al", 0.9901, 0.7722, 0.4711], ["O", 0.1975, 0.2441, 0.9032], ["Al", 0.9096, 0.4621, 0.9488], ["Al", 0.6885, 0.2863, 0.5237], ["P", 0.6104, 0.6684, 0.8036], ["O", 0.3641, 0.8731, 0.4443], ["Al", 0.4408, 0.6975, 0.8729], ["O", 0.4496, 0.3744, 0.8963], ["O", 0.4204, 0.8417, 0.9791], ["P", 0.143, 0.1891, 0.4769], ["O", 0.8367, 0.8674, 0.9557], ["Al", 0.4218, 0.4886, 0.931], ["O", 0.9544, 0.8002, 0.8101], ["O", 0.7527, 0.4556, 0.9467], ["O", 0.644, 0.8427, 0.9208], ["Al", 0.2909, 0.9131, 0.8896], ["Al", 0.4996, 0.345, 0.738], ["O", 0.3949, 0.8226, 0.6684], ["O", 0.5698, 0.625, 0.5735], ["O", 0.7457, 0.2514, 0.8999], ["O", 0.0769, 0.6692, 0.4458], ["Al", 0.1249, 0.5546, 0.9314], ["Al", 0.7849, 0.8553, 0.7015], ["O", 0.7953, 0.4183, 0.8027], ["O", 0.5118, 0.1478, 0.8772], ["O", 0.4229, 0.4293, 0.9797], ["O", 0.7964, 0.9839, 0.8935], ["O", 0.18, 0.2296, 0.6058], ["O", 0.7308, 0.7164, 0.8142], ["Al", 0.7503, 0.2862, 0.9527], ["O", 0.8763, 0.0001, 0.7894], ["O", 0.2493, 0.2723, 0.4738], ["O", 0.7734, 0.9588, 0.4932], ["O", 0.2171, 0.9904, 0.9287], ["Al", 0.0611, 0.3176, 0.8833], ["O", 0.9996, 0.6134, 0.6613], ["P", 0.3113, 0.5337, 0.7307], ["O", 0.8938, 0.9713, 0.6945], ["O", 0.4265, 0.4238, 0.5946], ["O", 0.4131, 0.8254, 0.9017], ["O", 0.0486, 0.8233, 0.6769], ["O", 0.9402, 0.3483, 0.8515], ["O", 0.2849, 0.5375, 0.7743], ["P", 0.4511, 0.1566, 0.6853], ["Al", 0.5864, 0.2794, 0.8917], ["O", 0.8922, 0.5649, 0.8481], ["O", 0.2358, 0.507, 0.5004], ["P", 0.9656, 0.7418, 0.6518], ["O", 0.8944, 0.3286, 0.9776], ["P", 0.658, 0.413, 0.8094], ["P", 0.2488, 0.6247, 0.5223], ["O", 0.1101, 0.1406, 0.9778], ["Al", 0.1614, 0.4818, 0.8061], ["O", 0.8776, 0.4856, 0.4543], ["O", 0.5252, 0.7193, 0.508], ["O", 0.9887, 0.7633, 0.6076], ["O", 0.795, 0.1302, 0.9581], ["O", 0.1574, 0.432, 0.633], ["O", 0.0067, 0.4667, 0.7929], ["O", 0.2941, 0.717, 0.4922], ["O", 0.3527, 0.6578, 0.7138], ["O", 0.1135, 0.151, 0.4346], ["O", 0.8385, 0.7412, 0.4683], ["P", 0.2645, 0.915, 0.5698], ["Al", 0.3365, 0.4007, 0.4853], ["Al", 0.0811, 0.7811, 0.5673], ["O", 0.5404, 0.2508, 0.6998], ["P", 0.9148, 0.2049, 0.5074], ["O", 0.335, 0.0293, 0.8602], ["O", 0.6156, 0.5342, 0.8249], ["O", 0.1741, 0.4115, 0.8551], ["O", 0.9662, 0.6037, 0.956], ["Al", 0.3263, 0.1627, 0.6063], ["O", 0.7135, 0.7634, 0.5455], ["O", 0.6222, 0.3269, 0.8406], ["O", 0.2098, 0.8224, 0.8571], ["O", 0.5937, 0.6877, 0.9823], ["O", 0.5082, 0.043, 0.6723], ["O", 0.8393, 0.7609, 0.6627], ["O", 0.1257, 0.661, 0.5369], ["Al", 0.4383, 0.5772, 0.5933], ["P", 0.1911, 0.688, 0.8576], ["O", 0.5915, 0.2722, 0.9521], ["O", 0.1327, 0.9313, 0.5525], ["O", 0.9495, 0.0933, 0.5297], ["O", 0.1153, 0.031, 0.6926], ["O", 0.6084, 0.3451, 0.5639], ["O", 0.2331, 0.8019, 0.5911], ["O", 0.6368, 0.1487, 0.5218], ["O", 0.313, 0.6266, 0.8603], ["Al", 0.8076, 0.8285, 0.5122], ["O", 0.0271, 0.9252, 0.4618], ["Al", 0.4193, 0.8345, 0.4941], ["O", 0.4333, 0.9161, 0.7441], ["O", 0.861, 0.1789, 0.4679], ["O", 0.2291, 0.6727, 0.6543], ["Al", 0.5007, 0.9035, 0.6987], ["O", 0.1707, 0.6202, 0.9789], ["O", 0.9992, 0.2764, 0.6505], ["O", 0.5745, 0.6548, 0.7627], ["O", 0.0425, 0.2663, 0.4964], ["O", 0.4375, 0.3803, 0.5216], ["O", 0.0347, 0.8982, 0.7473], ["O", 0.6377, 0.5766, 0.4359], ["O", 0.1329, 0.6346, 0.822], ["O", 0.4112, 0.4538, 0.718], ["O", 0.8474, 0.2906, 0.533], ["O", 0.0341, 0.4248, 0.9209], ["Al", 0.84, 0.1259, 0.9068], ["P", 0.2911, 0.2472, 0.7923], ["P", 0.9143, 0.4524, 0.8245], ["Al", 0.6466, 0.0385, 0.4887], ["O", 0.2586, 0.1204, 0.7839], ["O", 0.1905, 0.3294, 0.7878], ["P", 0.3547, 0.6975, 0.6682], ["O", 0.1664, 0.0835, 0.502], ["O", 0.3687, 0.1359, 0.72], ["O", 0.6197, 0.0945, 0.4393], ["P", 0.916, 0.884, 0.7758], ["Al", 0.1287, 0.1253, 0.9273], ["O", 0.4173, 0.2196, 0.5701], ["Al", 0.8616, 0.7178, 0.8402], ["P", 0.1081, 0.3091, 0.6312], ["O", 0.4339, 0.6189, 0.643], ["O", 0.9927, 0.1661, 0.9017], ["P", 0.7767, 0.8643, 0.9142], ["O", 0.5243, 0.7276, 0.8327], ["O", 0.3324, 0.6121, 0.557], ["O", 0.4038, 0.2924, 0.7742], ["P", 0.6217, 0.6687, 0.5347], ["O", 0.8323, 0.7684, 0.8889], ["O", 0.2671, 0.4775, 0.9243], ["O", 0.6166, 0.3863, 0.7681], ["Al", 0.2907, 0.3582, 0.8855], ["Al", 0.0428, 0.9804, 0.5123], ["O", 0.6809, 0.3557, 0.4764], ["Al", 0.5158, 0.7713, 0.9413], ["O", 0.3778, 0.209, 0.6513], ["Al", 0.3816, 0.0426, 0.762], ["Al", 0.7329, 0.5004, 0.4701], ["O", 0.1966, 0.4998, 0.7093], ["O", 0.3946, 0.4133, 0.4382]]}, "structure_after_r2scan": {"lattice_angstrom": [[11.355, 0.0, 0.0], [0.0, 11.355, 0.0], [0.0, 0.0, 33.896]], "sites_fractional": [["Ga", 0.0216, 0.0132, 0.4139], ["In", 0.28, 0.2857, 0.4057], ["Ga", 0.9881, 0.5372, 0.4206], ["In", 0.2462, 0.7464, 0.4228], ["Ga", 0.4951, 0.9772, 0.4283], ["In", 0.7269, 0.2339, 0.4277], ["Ga", 0.5113, 0.497, 0.4106], ["In", 0.7301, 0.727, 0.4171], ["P", 0.1052, 0.3926, 0.3801], ["P", 0.3951, 0.1206, 0.3792], ["P", 0.1228, 0.8728, 0.375], ["P", 0.3842, 0.6285, 0.3776], ["P", 0.6218, 0.3611, 0.3748], ["P", 0.8817, 0.1307, 0.3796], ["P", 0.6072, 0.8701, 0.3793], ["P", 0.8829, 0.6382, 0.3718], ["Ga", 0.9982, 0.2514, 0.3367], ["In", 0.2553, 0.0052, 0.3352], ["Ga", 0.0035, 0.7564, 0.3329], ["In", 0.2489, 0.5036, 0.3351], ["Ga", 0.5016, 0.2453, 0.3343], ["In", 0.7497, 0.9989, 0.3379], ["Ga", 0.4985, 0.7501, 0.3351], ["In", 0.7505, 0.4978, 0.3348], ["P", 0.1144, 0.125, 0.2931], ["P", 0.3856, 0.375, 0.2931], ["P", 0.1144, 0.625, 0.2931], ["P", 0.3856, 0.875, 0.2931], ["P", 0.6144, 0.125, 0.2931], ["P", 0.8856, 0.375, 0.2931], ["P", 0.6144, 0.625, 0.2931], ["P", 0.8856, 0.875, 0.2931], ["Ga", 0.0, 0.0, 0.2512], ["In", 0.25, 0.25, 0.2512], ["Ga", 0.0, 0.5, 0.2512], ["In", 0.25, 0.75, 0.2512], ["Ga", 0.5, 0.0, 0.2512], ["In", 0.75, 0.25, 0.2512], ["Ga", 0.5, 0.5, 0.2512], ["In", 0.75, 0.75, 0.2512], ["P", 0.1144, 0.375, 0.2094], ["P", 0.3856, 0.125, 0.2094], ["P", 0.1144, 0.875, 0.2094], ["P", 0.3856, 0.625, 0.2094], ["P", 0.6144, 0.375, 0.2094], ["P", 0.8856, 0.125, 0.2094], ["P", 0.6144, 0.875, 0.2094], ["P", 0.8856, 0.625, 0.2094], ["Ga", 0.0, 0.25, 0.1675], ["In", 0.25, 0.0, 0.1675], ["Ga", 0.0, 0.75, 0.1675], ["In", 0.25, 0.5, 0.1675], ["Ga", 0.5, 0.25, 0.1675], ["In", 0.75, 0.0, 0.1675], ["Ga", 0.5, 0.75, 0.1675], ["In", 0.75, 0.5, 0.1675], ["P", 0.1144, 0.125, 0.1256], ["P", 0.3856, 0.375, 0.1256], ["P", 0.1144, 0.625, 0.1256], ["P", 0.3856, 0.875, 0.1256], ["P", 0.6144, 0.125, 0.1256], ["P", 0.8856, 0.375, 0.1256], ["P", 0.6144, 0.625, 0.1256], ["P", 0.8856, 0.875, 0.1256], ["Ga", 0.0063, 0.9911, 0.0829], ["In", 0.2525, 0.2438, 0.0811], ["Ga", 0.9968, 0.4972, 0.0839], ["In", 0.2389, 0.7594, 0.0844], ["Ga", 0.4966, 0.0123, 0.0824], ["In", 0.7517, 0.2488, 0.0829], ["Ga", 0.503, 0.4968, 0.0871], ["In", 0.752, 0.7522, 0.0847], ["P", 0.1097, 0.371, 0.0415], ["P", 0.3844, 0.1265, 0.0316], ["P", 0.1094, 0.8629, 0.0333], ["P", 0.3837, 0.625, 0.0519], ["P", 0.6167, 0.385, 0.0424], ["P", 0.885, 0.1096, 0.0448], ["P", 0.6247, 0.8938, 0.045], ["P", 0.8714, 0.6143, 0.0417], ["Ga", 0.9958, 0.2312, 0.0033], ["In", 0.263, 0.9685, 0.9892], ["Ga", 0.0207, 0.6822, 0.9988], ["In", 0.2628, 0.4964, 0.0086], ["Ga", 0.4907, 0.289, 0.9972], ["In", 0.769, 0.986, 0.9954], ["Ga", 0.4925, 0.7632, 0.0183], ["In", 0.6934, 0.5488, 0.9965], ["O", 0.4718, 0.6167, 0.916], ["P", 0.4808, 0.3339, 0.5641], ["O", 0.689, 0.5615, 0.5149], ["O", 0.3553, 0.8919, 0.5371], ["P", 0.9874, 0.9322, 0.6979], ["Al", 0.1179, 0.5368, 0.6615], ["O", 0.9688, 0.8196, 0.5231], ["O", 0.6098, 0.8301, 0.6889], ["O", 0.1024, 0.6541, 0.8953], ["O", 0.8132, 0.7775, 0.7398], ["O", 0.3213, 0.2284, 0.8389], ["P", 0.4038, 0.1086, 0.8459], ["O", 0.2946, 0.0104, 0.595], ["O", 0.5275, 0.9387, 0.4825], ["O", 0.4554, 0.0739, 0.8065], ["Al", 0.9904, 0.767, 0.4703], ["O", 0.1815, 0.2369, 0.9034], ["Al", 0.8968, 0.4553, 0.9491], ["Al", 0.6934, 0.2814, 0.5239], ["P", 0.5849, 0.655, 0.802], ["O", 0.366, 0.8688, 0.4441], ["Al", 0.4207, 0.6886, 0.872], ["O", 0.4316, 0.3659, 0.896], ["O", 0.411, 0.8399, 0.9778], ["P", 0.1464, 0.1819, 0.4763], ["O", 0.8203, 0.8618, 0.9525], ["Al", 0.4073, 0.4815, 0.9304], ["O", 0.9268, 0.7826, 0.8035], ["O", 0.7405, 0.4511, 0.9461], ["O", 0.6268, 0.8371, 0.9174], ["Al", 0.2706, 0.9032, 0.889], ["Al", 0.4771, 0.3332, 0.7385], ["O", 0.3616, 0.814, 0.6693], ["O", 0.5681, 0.622, 0.5733], ["O", 0.7287, 0.246, 0.8993], ["O", 0.0775, 0.6654, 0.4447], ["Al", 0.1101, 0.5474, 0.9321], ["Al", 0.7551, 0.8269, 0.6944], ["O", 0.7732, 0.4075, 0.8034], ["O", 0.4905, 0.1394, 0.8781], ["O", 0.4127, 0.4263, 0.9795], ["O", 0.7777, 0.9811, 0.8914], ["O", 0.1879, 0.2305, 0.5952], ["O", 0.7055, 0.7046, 0.8112], ["Al", 0.7358, 0.2818, 0.9522], ["O", 0.8185, 0.9674, 0.7819], ["O", 0.253, 0.2648, 0.4732], ["O", 0.7742, 0.9525, 0.4918], ["O", 0.1997, 0.9817, 0.9283], ["Al", 0.0444, 0.3102, 0.8834], ["O", 0.9792, 0.5953, 0.6573], ["P", 0.2855, 0.5174, 0.7282], ["O", 0.857, 0.9489, 0.688], ["O", 0.4312, 0.4192, 0.5948], ["O", 0.3937, 0.8165, 0.9005], ["O", 0.0198, 0.8047, 0.6753], ["O", 0.9211, 0.3422, 0.8524], ["O", 0.2531, 0.523, 0.7711], ["P", 0.428, 0.1423, 0.6862], ["Al", 0.5681, 0.2706, 0.8921], ["O", 0.8683, 0.5578, 0.8473], ["O", 0.237, 0.4989, 0.4999], ["P", 0.9455, 0.7233, 0.6475], ["O", 0.8806, 0.3221, 0.9776], ["P", 0.6357, 0.401, 0.8095], ["P", 0.2503, 0.6176, 0.5213], ["O", 0.0989, 0.1355, 0.9775], ["Al", 0.1381, 0.4699, 0.806], ["O", 0.8773, 0.4814, 0.4531], ["O", 0.5273, 0.7126, 0.5069], ["O", 0.9813, 0.7482, 0.6044], ["O", 0.7801, 0.1253, 0.9572], ["O", 0.1332, 0.42, 0.6265], ["O", 0.9836, 0.4567, 0.7929], ["O", 0.2969, 0.7082, 0.4907], ["O", 0.324, 0.6433, 0.712], ["O", 0.1154, 0.1473, 0.4338], ["O", 0.8387, 0.7359, 0.4679], ["P", 0.265, 0.9061, 0.5693], ["Al", 0.3392, 0.3932, 0.4857], ["Al", 0.0809, 0.7729, 0.5667], ["O", 0.5166, 0.2358, 0.7011], ["P", 0.9191, 0.1982, 0.5071], ["O", 0.3149, 0.0198, 0.8599], ["O", 0.592, 0.5226, 0.8245], ["O", 0.1565, 0.4033, 0.8551], ["O", 0.9571, 0.5947, 0.9571], ["Al", 0.3265, 0.1562, 0.6044], ["O", 0.7139, 0.7582, 0.5449], ["O", 0.6, 0.3148, 0.8406], ["O", 0.1895, 0.8123, 0.8564], ["O", 0.5828, 0.6853, 0.9802], ["O", 0.4867, 0.0298, 0.6727], ["O", 0.8159, 0.7401, 0.6542], ["O", 0.1274, 0.6557, 0.5353], ["Al", 0.4367, 0.573, 0.5933], ["P", 0.1713, 0.6774, 0.8573], ["O", 0.5769, 0.267, 0.9515], ["O", 0.135, 0.9216, 0.5509], ["O", 0.9528, 0.0864, 0.5293], ["O", 0.0747, 0.0191, 0.6861], ["O", 0.6142, 0.3441, 0.5634], ["O", 0.2314, 0.7949, 0.5913], ["O", 0.642, 0.144, 0.5215], ["O", 0.2934, 0.6166, 0.8595], ["Al", 0.8084, 0.8235, 0.5117], ["O", 0.0287, 0.9197, 0.461], ["Al", 0.4217, 0.8279, 0.4937], ["O", 0.4181, 0.9051, 0.7445], ["O", 0.8668, 0.1737, 0.4673], ["O", 0.2086, 0.6552, 0.6506], ["Al", 0.4768, 0.8884, 0.6981], ["O", 0.1622, 0.6191, 0.9782], ["O", 0.9821, 0.2491, 0.6284], ["O", 0.5479, 0.6378, 0.7613], ["O", 0.0474, 0.2592, 0.4966], ["O", 0.4371, 0.3678, 0.5225], ["O", 0.9978, 0.8936, 0.743], ["O", 0.639, 0.5721, 0.4357], ["O", 0.112, 0.6244, 0.8218], ["O", 0.3905, 0.442, 0.7175], ["O", 0.8523, 0.2849, 0.5324], ["O", 0.0205, 0.4168, 0.9212], ["Al", 0.823, 0.1215, 0.9058], ["P", 0.2674, 0.2338, 0.7926], ["P", 0.8921, 0.4438, 0.8249], ["Al", 0.6482, 0.0334, 0.4886], ["O", 0.2387, 0.1058, 0.7844], ["O", 0.1646, 0.3137, 0.7888], ["P", 0.3302, 0.6868, 0.6669], ["O", 0.1698, 0.0744, 0.5006], ["O", 0.3434, 0.1188, 0.72], ["O", 0.6207, 0.0904, 0.4392], ["P", 0.8787, 0.8599, 0.7691], ["Al", 0.1129, 0.1179, 0.9269], ["O", 0.4328, 0.2111, 0.573], ["Al", 0.8366, 0.709, 0.837], ["P", 0.0962, 0.2955, 0.6182], ["O", 0.4185, 0.6163, 0.6423], ["O", 0.9765, 0.1593, 0.9016], ["P", 0.7591, 0.8605, 0.9113], ["O", 0.4999, 0.7166, 0.8306], ["O", 0.3331, 0.6057, 0.5561], ["O", 0.3772, 0.2808, 0.7731], ["P", 0.6222, 0.6633, 0.5346], ["O", 0.8148, 0.7666, 0.8851], ["O", 0.252, 0.4702, 0.9247], ["O", 0.5946, 0.3732, 0.7683], ["Al", 0.2733, 0.3513, 0.8856], ["Al", 0.0446, 0.9732, 0.5116], ["O", 0.6839, 0.3504, 0.4765], ["Al", 0.5013, 0.7661, 0.9394], ["O", 0.3565, 0.1964, 0.652], ["Al", 0.3649, 0.0305, 0.7629], ["Al", 0.7337, 0.4957, 0.4701], ["O", 0.1765, 0.4788, 0.7044], ["O", 0.3957, 0.41, 0.4384]]}, "definitions": "The barrier for holes is the channel's valence edge less the insulator's, and that for electrons is the insulator's conduction edge less the channel's. By our own rule, the glass's valence edge passes over one filled level for every 20 anions, which in oxides usually puts it 0.2 to 0.7 eV under the highest, and with nitrogen can put it further. Its conduction edge passes over up to as many empty levels that are spread over fewer than ten atoms.", "run_times": ["r²SCAN and HSE06 on the channel's crystal in our DFT code (8 atoms): 85 s on 16 vCPUs (Intel Xeon).", "melt, quench and vibrations of the glass with PET-MAD, 6 runs (116 atoms): 2,844 to 3,034 s each on 4 vCPUs (AMD EPYC).", "r²SCAN relaxation of the glass in our DFT code, with no result: 338 s on 16 vCPUs (AMD EPYC).", "r²SCAN relaxation of the glass in our DFT code, 5 runs (116 atoms): 113 to 223 s each on 16 vCPUs (AMD EPYC).", "levels of the glass in our DFT code, once with HSE06 and twice with dielectric-dependent PBE0, 5 runs (116 atoms): 289 to 526 s each on 16 vCPUs (AMD EPYC, Intel Xeon).", "melt and quench of the insulator on the channel with PET-MAD, 10 runs (245 atoms): 583 to 2,730 s each on 16 vCPUs (AMD EPYC, Intel Xeon).", "r²SCAN relaxation of the stack in our DFT code, 10 runs (245 atoms): 222 to 728 s each on 16 vCPUs (AMD EPYC, Intel Xeon)."]}